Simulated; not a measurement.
{"formula": "AuGa2", "space_group": "Fm-3m", "property": "phonon-limited electrical resistivity", "method": {"name": "Harmonic phonons and their coupling to the electrons by linear response in PBEsol, with spin–orbit coupling, and then the Boltzmann equation, whose result our own script scales to the converged plasma energy", "program": "dft", "known_error": "In our tests on 16 heavy metals it gave 0.6 to 1.3 times the measured resistivities, and typically 0.85 times."}, "notes": ["The mesh of phonons stands for a supercell 13 Å wide. The electrons' smearing of 0.4 eV, with which the phonons were calculated, can hide a weak charge-density wave. For the sums over the Fermi surface, the phonons and their coupling were interpolated onto a much denser mesh.", "The wire is a square one along an edge of the cubic cell, whose walls scatter every electron diffusely. Wires in other directions may differ: in our two tests on cubic metals, they gave up to 7% more in NiAl, and about twice as much in ReO₃.", "In our tests on 19 superconductors, which were without spin–orbit coupling, λ in PBEsol missed the value inferred from experiment by a factor of 1.4 on average.", "It's in PBEsol since the DFT code's linear response in r²SCAN doesn't take spin–orbit coupling."], "caution": "Some of these results are doubtful; see the notes after them.", "values": {"resistivity_300K_microohm_cm": 11, "resistivity_rise_300K_percent_per_K": 0.35, "resistivity_77K_microohm_cm": 2.1, "resistivity_of_8nm_wire_along_best_of_three_axes_300K_microohm_cm": 21, "current_weighted_mean_free_path_300K_nm": 11, "drude_lifetime_300K_fs": 8.9, "electronic_thermal_conductivity_by_wiedemann_franz_300K_W_per_m_K": 69, "plasma_energy_eV": 7.2, "root_mean_square_fermi_speed_1e6_m_per_s": 1.11, "states_of_both_spins_at_fermi_level_per_eV_per_atom": 0.31, "electron_phonon_coupling_lambda": 0.51, "transport_electron_phonon_coupling": 0.47, "phonon_energy_below_which_half_of_the_transport_coupling_lies_meV": 11, "phonon_energy_below_which_half_of_the_resistivity_at_77K_lies_meV": 7.4}, "measured": ["The measured resistivity is 12.9 μΩ cm, at 293 K (quoted by Hsu et al., Office of Naval Research Technical Report No. 11, 1988).", "A measured resistivity includes scattering by defects, and in a magnet by spins.", "Measured: electron–phonon coupling constant 0.442 (fluorite, single crystal, by McMillan's formula, from measured Tc, assuming mu* = 0.1).", "Measured: resistivity 13 μΩ cm (295 K, quoted from Jan et al.)."], "structure": {"cell": {"a": 6.099}, "sites": [["Au", "4a", 0, 0, 0], ["Ga", "8c", 0.25, 0.25, 0.25]], "relaxed_in": "r²SCAN", "starting_structure": "a measured one from the Crystallography Open Database"}, "ground_state": {"method": "r²SCAN", "program": "dft", "energy_above_hull_meV_per_atom": 0, "magnetic_order": "none"}, "notes_on_the_results": {"notes": ["The values aren't for the structure given, but for the one to which it relaxes again in PBEsol without spin–orbit coupling, where its volume is 0.7% smaller.", "In μΩ cm, the resistivity is 1207 times the transport coupling, λ_tr, over the square of the plasma energy in eV, times 0.98 for how fully 300 K excites the phonons, and times 0.99 for the rest: the current favours the states that scatter least, and the bands change within kT of the Fermi level. The rise with temperature and the value at 77 K are by Ziman's formula, which at 77 K lay 10 to 80% above the full Boltzmann equation in our tests.", "The mean free path isn't scaled to the converged plasma energy, and its convergence with the mesh for the Fermi surface wasn't checked. With an eighth of the points on the mesh for the Fermi surface, the resistivity comes out 2% lower, and the wire's differs by under 1%. The full mesh's density of states is within 3% of the converged one. The phonons' own mesh wasn't refined. The phonons were calculated directly at none of the wavevectors that would double the primitive cell, so an instability there could be missed."]}, "run_times": {"this_property": ["PBEsol single point (3 atoms, 6×6×6 k-mesh): 4 s on 4 vCPUs (AMD EPYC).", "PBEsol relaxation, 2 runs (3 atoms): 6 s (9×9×9 k-mesh, 4 steps) and 11 s (16×16×16 k-mesh, 5 steps) on 4 vCPUs (AMD EPYC).", "PBEsol+SOC DFPT electron–phonon coupling with its ground state, Boltzmann resistivity and Eliashberg equations (3 atoms, 9×9×9 k-mesh, 3×3×3 q-mesh, 24×24×24 fine k- and q-mesh): 6.8 min on 60 vCPUs (Intel Xeon).", "Together these used 6.8 vCPU-hours."]}}